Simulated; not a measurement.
{"formula": "LiTl2SnBr5", "space_group": "Cmc2_1", "property": "Mössbauer parameters", "of": {"nucleus": "119Sn"}, "method": {"name": "r²SCAN+rVV10", "program": "dft", "known_error": "In our tests its isomer shifts missed 27 measured ones by 0.12 mm/s on average, and its splittings were typically a quarter off, and too large for tin(II)."}, "notes": ["The parameters are for atoms at rest. Velocities are for the γ ray of 23.87 keV. The splitting has the sign of eQVzz, for the excited level's tabulated quadrupole moment Q of −132 mb (Stone, IAEA, INDC(NDS)-0833, 2021).", "The isomer shift is against CaSnO₃ or SnO₂, from the density at the nucleus by a straight line that is fitted to the measured shifts of 27 sites. How well it ranks similar crystals hasn't been tested.", "Spin–orbit coupling is left out, which can move the gradients at and beside Tl and Sn. In our tests it moved some heavy elements' by next to nothing, and Bi's in Bi₂Se₃ by over half.", "The remaining notes are on the crystal's structure and ground state.", "Without spin–orbit coupling, the gap in r²SCAN+rVV10 of a halide of Tl or Pb is typically about 10% too narrow.", "With spin–orbit coupling a gap in r²SCAN+rVV10 is usually too narrow, so it needn't be nearer the real one than the gap without."], "caution": "The crystal's structure or ground state is in some doubt; see the notes after the results.", "structure": {"cell": {"a": 4.392, "b": 18.762, "c": 13.461}, "sites": [["Li", "4a", 0, 0.0399, 0], ["Tl", "4a", 0, 0.3731, 0.0823], ["Tl", "4a", 0, 0.3979, 0.7311], ["Sn", "4a", 0, 0.3111, 0.3773], ["Br", "4a", 0, 0.0145, 0.6678], ["Br", "4a", 0, 0.166, 0.4045], ["Br", "4a", 0, 0.1769, 0.0314], ["Br", "4a", 0, 0.2156, 0.7325], ["Br", "4a", 0, 0.4886, 0.4192]], "relaxed_in": "r²SCAN+rVV10", "starting_structure": "a calculated one from the Alexandria database"}, "values": {"sites": {"Sn": {"isomer_shift_mm_per_s": 4.06, "quadrupole_splitting_mm_per_s": 0.58, "Vzz_1e21_V_per_m2": -6.81, "asymmetry": 0.34, "Vzz_axis": "along b (towards a neighbouring Br)"}}}, "ground_state": {"method": "r²SCAN+rVV10", "program": "dft", "energy_above_hull_meV_per_atom": 18, "magnetic_order": "none"}, "notes_on_the_results": {"notes": ["By Löwdin's projections, Sn's valence shell holds 1.93 s and 1.46 p electrons, of which the p orbital along the axis of Vzz holds 0.52 electrons, and the two across it 0.47 each on average. These counts move charge from anions to cations, so they compare only between sites with like neighbours, and to about 0.03 electron. In our tests an imbalance of under 0.2 electron followed the gradient poorly. In a few test crystals an s electron was worth about +3.6 mm/s of shift, and a p electron −0.4.", "The remaining notes are on the crystal's structure and ground state.", "The crystal's relaxation moved far from the starting structure."]}, "run_times": {"this_property": ["r²SCAN+rVV10 single point with electric field gradients (18 atoms, 80 k-points): 13 s on 16 vCPUs (AMD EPYC).", "r²SCAN+rVV10 single point (18 atoms, 80 k-points): 27 s on 16 vCPUs (Intel Xeon).", "Together these used 11 vCPU-minutes."]}}